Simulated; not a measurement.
{"formula": "Ba3VO5", "space_group": "P4/ncc", "property": "dielectric response", "method": {"name": "r²SCAN+U (U = 1 eV on V) finite displacements for the vibrations and the Born charges, by forces and Berry phases, and HSE06 perturbation theory for the electronic permittivity, at 0 K, in its magnetic order", "program": "dft", "known_error": "In our tests of this method on magnetic insulators in which HSE06 gave a value, most of them with a U, the electronic permittivity was typically 5% from the measured one (12 crystals, whose mean errors reached 10%), and the static one typically 7% (15, many measured at room temperature, whose mean errors reached 21%)."}, "notes": ["Perturbation theory here doesn't take r²SCAN with spin, so the electronic permittivity is HSE06's, on the same structure.", "The indices and the reflectance, at normal incidence, hold well below the gap and above the vibrations, and the polarisability is by Clausius and Mossotti's relation. A single permittivity is a mean over directions, and the single index and the reflectance follow from the mean electronic permittivity. The principal indices are listed lowest first, and the birefringence is their spread.", "Tensors have x along a and y in the plane of a and b, and a Born tensor is that of the atom at its site's listed position, with a row for each direction of the field. An element's sites are numbered in the structure's order.", "The listed frequencies are harmonic, at Γ and transverse, with each degenerate set given once, and a negative one is imaginary. Stability away from Γ wasn't calculated.", "The remaining notes are on the crystal's structure and ground state.", "r²SCAN+U can choose the wrong magnetic order, or give one to a crystal that really has none.", "A U can give moments to a compound with one d electron that really has none, as it does the metal SrVO₃, and VO₂, whose ions really pair."], "caution": "Some of these results are doubtful; see the notes after them.", "structure": {"origin_choice": 2, "cell": {"a": 7.287, "c": 11.93}, "sites": [["Ba", "4c", 0.25, 0.25, -0.0037], ["Ba", "8f", 0.0685, 0.9315, 0.25], ["V", "4b", 0.75, 0.25, 0], ["O", "4c", 0.25, 0.25, 0.2778], ["O", "16g", 0.0992, 0.6327, 0.4056]], "relaxed_in": "r²SCAN+U (U = 1 eV on V)", "starting_structure": "a guess, made by putting other elements into another crystal's structure, and relaxing or resizing it with learned potentials"}, "values": {"static_permittivity": null, "electronic_permittivity": 3.78, "ionic_permittivity": null, "refractive_index": 1.94, "principal_refractive_indices": [1.935, 1.935, 1.962], "birefringence": 0.027, "reflectance_below_the_gap": 0.103, "electronic_polarisability_Å3_per_formula_unit": 18.2, "static_permittivity_tensor": null, "electronic_permittivity_tensor": [[3.74, 0, 0], [0, 3.74, 0], [0, 0, 3.85]], "born_charges_e": [{"site": "Ba1", "mean": 2.7, "tensor": [[2.68, 0, 0], [0, 2.68, 0], [0, 0, 2.73]]}, {"site": "Ba2", "mean": 2.81, "tensor": [[2.8, -0.06, 0.09], [-0.06, 2.8, 0.09], [-0.01, -0.01, 2.82]]}, {"site": "V", "mean": 3.5, "tensor": [[3.59, -0.03, 0], [0.03, 3.59, 0], [0, 0, 3.3]]}, {"site": "O1", "mean": -2.68, "tensor": [[-2.73, -0.32, 0], [0.32, -2.73, 0], [0, 0, -2.57]]}, {"site": "O2", "mean": -2.29, "tensor": [[-2.44, -0.51, -0.79], [-0.53, -2.14, -0.62], [-0.71, -0.63, -2.28]]}], "infrared_active_frequencies_cm-1": [55, 71, 94, 98, 106, 108, 115, 124, 132, 137, 163, 177, 228, 233, 262, 280, 345, 349, 612, 642, 737], "permittivity_that_each_adds": null, "other_optical_frequencies_cm-1": [-41, 51, 52, 57, 63, 63, 67, 68, 77, 82, 88, 93, 102, 106, 110, 113, 115, 119, 122, 124, 125, 129, 133, 137, 142, 155, 167, 168, 181, 185, 191, 214, 227, 236, 274, 290, 292, 300, 307, 310, 337, 346, 360, 366, 378, 393, 630, 662, 740, 740, 760, 760, 762, 768, 813], "highest_polar_longitudinal_frequency_cm-1": 816}, "ground_state": {"method": "r²SCAN+U", "program": "dft", "energy_above_hull_meV_per_atom": 0, "magnetic_order": "antiferromagnetic", "kind_of_order_is_decided_in_this_method": false}, "notes_on_the_results": {"notes": ["Those differ slightly, which adds to the error of any difference between the runs, and can by itself fail a check.", "The static permittivity is too unsure to count as a result. A vibration at Γ is imaginary, at 41i cm⁻¹, so in r²SCAN+U the crystal would distort, unless zero-point motion or heat holds it. The ions' response holds only at a minimum. Moving the atoms along the vibration at 41i cm⁻¹ would lower the space group to P42_12. As calculated, the static permittivity would be 24.3 in the plane of a and b and 18.4 along c, with a mean of 22.3.", "The lowest optical vibration's kinetic energy is 63% O and 37% Ba, and the highest one's 67% O and 33% V.", "By site, the lowest vibration's kinetic energy is 44% O2, 31% Ba1 and 19% O1.", "Where the gap without exact exchange is narrow or closed, as it is here, HSE06's electronic permittivity can be far off.", "The structure's symmetry forbids piezoelectricity.", "For comparison, the crystal was relaxed again and calculated wholly in PBEsol, with a U of 2.4 eV on V. Its volume there is 2.9% smaller. Its gap on the k-mesh is then 0.97 eV. That gives a mean electronic permittivity of 4.44 and no firm static one, with the lowest vibration at 98i cm⁻¹. That relaxation, and any run in PBEsol with phonons or Berry phases, count in this record's times, but not in its values.", "The remaining notes are on the crystal's structure and ground state.", "The magnetic order is undecided, since the lowest states are too close to rank with confidence.", "The gap depends on the order: in r²SCAN+U and on the same k-points, another state, with a net moment of 0.5 μB per formula unit, has a gap that is 0.08 eV narrower."]}, "run_times": {"this_property": ["r²SCAN+U finite-difference Γ-point phonons with their ground state (36 atoms, 36 k-points, spin-polarised): 19 min on 16 vCPUs (AMD EPYC).", "r²SCAN+U single point with Berry-phase polarisation, 19 runs (36 atoms, 100 k-points, spin-polarised): 42 s to 3.0 min each on 16 vCPUs (AMD EPYC), summing to 41 min.", "HSE06 single point (36 atoms, 18 k-points, spin-polarised): 10 min on 16 vCPUs (AMD EPYC).", "HSE06 DFPT permittivity and Born charges with their ground state (36 atoms, 18 k-points, further k-points of its own for the field's response, spin-polarised): 15 min on 32 vCPUs (AMD EPYC).", "PBEsol+U single point (36 atoms, 16 k-points, spin-polarised): 83 s on 4 vCPUs (AMD EPYC).", "PBEsol+U search for the lowest filling of the orbitals (36 atoms, 4 k-points, spin-polarised, light settings): 1.8 min on 4 vCPUs (AMD EPYC).", "PBEsol+U single point (36 atoms, 16 k-points, spin-polarised): 20 s on 4 vCPUs (AMD EPYC).", "PBEsol+U single point (36 atoms, 64 k-points, spin-polarised): 19 s on 16 vCPUs (AMD EPYC).", "PBEsol+U relaxation (36 atoms, 16 k-points, spin-polarised, 6 steps): 22 s on 16 vCPUs (AMD EPYC).", "PBEsol+U single point with band energies, 3 runs (36 atoms, 64 k-points, spin-polarised): from 22 s (bands at 6 k-points) to 44 s (bands at 50 k-points) on 16 vCPUs (AMD EPYC), summing to 99 s.", "PBEsol+U DFPT Γ-point phonons, permittivity and Born charges with their ground state (36 atoms, 36 k-points, further k-points of its own for the field's response, spin-polarised): 8.0 min on 16 vCPUs (AMD EPYC).", "Together these used 30 vCPU-hours."]}}